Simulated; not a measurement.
{"formula": "Sc3Mg13", "space_group": "Amm2", "property": "Bader charges", "method": {"name": "r²SCAN, with Bader's analysis of the density", "program": "our DFT code", "known_error": "In our tests on over 100 crystals, our DFT code's and VASP's mean charges of an element differed by 0.01 e in the median, and by about 0.3 e at most, in perchlorates, where our DFT code's match a calculation with all the electrons."}, "notes": ["A Bader charge is not an oxidation state: in a salt it's usually smaller, and in an alloy it also counts how the atoms share the space.", "Our own script averages the atoms' charges, and gives any maximum of the density on a bond between two like atoms of a non-metal or metalloid to those atoms.", "Electrons between the atoms, as in an electride, count as an atom's unless the density has a maximum there."], "caution": "Some of these results are doubtful; see the notes after them.", "values": {"mean_charges_e": {"Sc": null, "Mg": null}, "mean_basin_volumes_Å3": {"Sc": 18.6, "Mg": 22.0}, "electrons_outside_the_atoms_per_formula_unit": null}, "structure": {"cell": {"a": 10.025, "b": 6.983, "c": 10.452}, "sites": [["Sc", "2a", 0, 0, 0], ["Sc", "4c", 0.241, 0, 0.2607], ["Mg", "2a", 0, 0, 0.4678], ["Mg", "2b", 0.5, 0, -0.0028], ["Mg", "2b", 0.5, 0, 0.4631], ["Mg", "4c", 0.2512, 0, 0.7913], ["Mg", "4d", 0, 0.226, 0.7335], ["Mg", "4e", 0.5, 0.2351, 0.7321], ["Mg", "8f", 0.2511, 0.2703, 0.0254]], "relaxed_in": "r²SCAN", "starting_structure": "a calculated one from the Alexandria database"}, "ground_state": {"method": "r²SCAN", "program": "our DFT code", "energy_above_hull_meV_per_atom": 10, "magnetic_order": "none"}, "notes_on_the_results": {"notes": ["The density has maxima away from the nuclei, whose 2.50 electrons per formula unit belong to no atom.", "Some are so faint that a small change of the density could remove them. Sc has +0.91 e with them and about +0.69 without and Mg has −0.02 e with them and about −0.16 without, so these charges are not settled.", "The basins leave out 7% of the cell, where the density is under 0.001 electrons per bohr³ or belongs to no atom.", "The remaining notes are on the crystal's structure and ground state.", "The crystal's relaxation moved far from the starting structure."]}, "run_times": {"this_property": ["Our DFT code, r²SCAN single point with Bader charges (16 atoms, 256 k-points): 26 s on 16 vCPUs (Intel Xeon)."]}}